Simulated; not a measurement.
{"series": "On surfaces of AlF₃, HI hands one I to a metal atom, and leaves with one of the surface's halogen atoms", "what_changes": "the face or the site", "about": "These values are gathered from the members' own records, and the series may have further members that aren't given here. A pair of members is compared in the methods that have both. The methods disagree on it if two put it in opposite orders, each by more than any stated margin, and it's otherwise too close to tell if one is within that margin. Signs are counted likewise. A percentage is null where the mean size is within the margin. Agreement between methods doesn't show that they're right.", "quantities": [{"quantity": "the barrier from the lowest earlier minimum on the surface to the saddle, in eV", "methods_and_checks": ["A model of a step in thermal atomic layer etching. Materials and reagents are varied systematically, so this pair needn't be a known or workable etch. A star marks what is bound to the surface. Each gas is the one written molecule, though some would condense or form dimers, as those of Al and Ga do strongly. Plane-wave PAW DFT on slabs in the DFT code, with no zero-point terms. A learned potential proposed the structures, r²SCAN+rVV10 converged them, and any other method is a single point on those. This sort missed our check against the temperatures at which chlorosilanes begin to exchange Cl for F on fluoride powders, which tests only an order. Over 14 cases, the path's highest point over the free reagent in r²SCAN+rVV10 put 16 of 22 like pairs (73%) in the measured order, where the mark was 75% and chance gives 50%. No other reagent or sort of surface was tested. Si(CH₃)₄, which doesn't react, lay above SiCl₄ on 5 of the 5 fluorides that have both values, where the mark was 5 of 6. No single step's measured barrier was found. RPBE has no dispersion term, so can put a state that dispersion binds, as it does a large adsorbed molecule, far too high. The methods' agreement is therefore also counted without it. A search with twice the effort and another seed led DFT to a highest saddle or a product over 0.1 eV lower in 8 of 28 repeated cases (by up to 1.19 eV), and to another sort of outcome in 3. On bare oxides alone, it found a lower one in 4 of 7. "], "members": [{"member": "α-AlF₃(01-12) at its fivefold site", "note": "F* + HI → I* + HF. H goes to a terminal F that isn't bonded to that Al atom. The path rises with no saddle."}, {"member": "α-AlF₃(01-12) at its sixfold site", "note": "F* + HI → I* + HF. H goes to a bridging F of the same Al atom. The path starts after a move of one of the surface's F, whose barrier is unknown. In r²SCAN+rVV10 this path's own products lie 0.2 eV above the saddle. Its own record lists a doubt. It counts from the gas bound at another site.", "r²SCAN+rVV10": 1.13, "HSE06-D3(BJ)": 1.15, "rev-vdW-DF2": 1.0, "RPBE": 0.86, "ωB97M-V": 1.07}, {"member": "α-AlF₃(01-12) with one added AlF₃ unit", "note": "F* + HI → I* + HF. H goes to a terminal F of the same Al atom. Its own record lists a doubt. It counts from the gas bound at another site.", "r²SCAN+rVV10": 1.55, "HSE06-D3(BJ)": 1.53, "rev-vdW-DF2": 1.45, "RPBE": 1.12, "ωB97M-V": 1.66}, {"member": "α-AlF₃(11-20)", "note": "F* + HI → I* + HF. H goes to a terminal F of the same Al atom. In r²SCAN+rVV10 this path's own products lie 0.5 eV above the saddle.", "r²SCAN+rVV10": 0.45, "HSE06-D3(BJ)": 0.47, "rev-vdW-DF2": 0.45, "RPBE": 0.45, "ωB97M-V": 0.59}], "agreement": {"margin": 0.03, "all methods but RPBE": {"on_each_member's_sign": {"agree": 3, "disagree": 0}, "on_each_pair's_order": {"agree": 3, "disagree": 0}}, "all methods": {"on_each_member's_sign": {"agree": 3, "disagree": 0}, "on_each_pair's_order": {"agree": 3, "disagree": 0}}, "HSE06-D3(BJ) against r²SCAN+rVV10": {"on_each_member's_sign": {"agree": 3, "disagree": 0}, "on_each_pair's_order": {"agree": 3, "disagree": 0}, "mean_difference": 0.00667, "mean_absolute_difference_as_percent_of_the_mean_size": 1.9, "mean_absolute_difference_in_changes_between_members_as_percent_of_their_mean_size": 3.6}, "rev-vdW-DF2 against r²SCAN+rVV10": {"on_each_member's_sign": {"agree": 3, "disagree": 0}, "on_each_pair's_order": {"agree": 3, "disagree": 0}, "mean_difference": -0.0767, "mean_absolute_difference_as_percent_of_the_mean_size": 7.3, "mean_absolute_difference_in_changes_between_members_as_percent_of_their_mean_size": 11.8}, "ωB97M-V against r²SCAN+rVV10": {"on_each_member's_sign": {"agree": 3, "disagree": 0}, "on_each_pair's_order": {"agree": 3, "disagree": 0}, "mean_difference": 0.0633, "mean_absolute_difference_as_percent_of_the_mean_size": 9.9, "mean_absolute_difference_in_changes_between_members_as_percent_of_their_mean_size": 18.2}, "RPBE against r²SCAN+rVV10": {"on_each_member's_sign": {"agree": 3, "disagree": 0}, "on_each_pair's_order": {"agree": 3, "disagree": 0}, "mean_difference": -0.233, "mean_absolute_difference_as_percent_of_the_mean_size": 22.4, "mean_absolute_difference_in_changes_between_members_as_percent_of_their_mean_size": 39.1}}}, {"quantity": "the largest rise on the whole way from the reactants to the products, any desorption included, in eV", "methods_and_checks": ["A model of a step in thermal atomic layer etching. Materials and reagents are varied systematically, so this pair needn't be a known or workable etch. A star marks what is bound to the surface. Each gas is the one written molecule, though some would condense or form dimers, as those of Al and Ga do strongly. Plane-wave PAW DFT on slabs in the DFT code, with no zero-point terms. A learned potential proposed the structures, r²SCAN+rVV10 converged them, and any other method is a single point on those. This sort missed our check against the temperatures at which chlorosilanes begin to exchange Cl for F on fluoride powders, which tests only an order. Over 14 cases, the path's highest point over the free reagent in r²SCAN+rVV10 put 16 of 22 like pairs (73%) in the measured order, where the mark was 75% and chance gives 50%. No other reagent or sort of surface was tested. Si(CH₃)₄, which doesn't react, lay above SiCl₄ on 5 of the 5 fluorides that have both values, where the mark was 5 of 6. No single step's measured barrier was found. RPBE has no dispersion term, so can put a state that dispersion binds, as it does a large adsorbed molecule, far too high. The methods' agreement is therefore also counted without it. A search with twice the effort and another seed led DFT to a highest saddle or a product over 0.1 eV lower in 8 of 28 repeated cases (by up to 1.19 eV), and to another sort of outcome in 3. On bare oxides alone, it found a lower one in 4 of 7. "], "members": [{"member": "α-AlF₃(01-12) at its fivefold site", "note": "F* + HI → I* + HF. H goes to a terminal F that isn't bonded to that Al atom. The path was followed only to where the leaving halogen is still bonded to the surface, so a saddle may follow, and the rise may be larger. In r²SCAN+rVV10 it is the leaving molecule's desorption (with any later settling of the surface), after the exchange, from the most strongly bound state that a separate search found, into which no path was calculated. Along the path alone it's 1.38 eV. No saddle was found on its path. Its own record lists a doubt.", "r²SCAN+rVV10": 1.7, "HSE06-D3(BJ)": 1.5, "rev-vdW-DF2": 1.47, "RPBE": 1.05, "ωB97M-V": 1.55}, {"member": "α-AlF₃(01-12) at its sixfold site", "note": "F* + HI → I* + HF. H goes to a bridging F of the same Al atom. The path starts after a move of one of the surface's F, whose barrier is unknown. In r²SCAN+rVV10 this path's own products lie 0.2 eV above the saddle. Its own record lists a doubt.", "r²SCAN+rVV10": 1.62, "HSE06-D3(BJ)": 1.39, "rev-vdW-DF2": 1.39, "RPBE": 0.86, "ωB97M-V": 1.47}, {"member": "α-AlF₃(01-12) with one added AlF₃ unit", "note": "F* + HI → I* + HF. H goes to a terminal F of the same Al atom. Its own record lists a doubt. It counts from the gas bound at another site.", "r²SCAN+rVV10": 1.55, "HSE06-D3(BJ)": 1.53, "rev-vdW-DF2": 1.45, "RPBE": 1.12, "ωB97M-V": 1.66}, {"member": "α-AlF₃(11-20)", "note": "F* + HI → I* + HF. H goes to a terminal F of the same Al atom. In r²SCAN+rVV10 this path's own products lie 0.5 eV above the saddle. In r²SCAN+rVV10 it is the leaving molecule's desorption (with any later settling of the surface), after the exchange, from the most strongly bound state that a separate search found, into which no path was calculated. Along the path alone it's 1.09 eV.", "r²SCAN+rVV10": 1.37, "HSE06-D3(BJ)": 1.17, "rev-vdW-DF2": 1.18, "RPBE": 0.76, "ωB97M-V": 1.25}], "agreement": {"margin": 0.03, "all methods but RPBE": {"on_each_member's_sign": {"agree": 4, "disagree": 0}, "on_each_pair's_order": {"agree": 4, "disagree": 2}}, "all methods": {"on_each_member's_sign": {"agree": 4, "disagree": 0}, "on_each_pair's_order": {"agree": 4, "disagree": 2}}, "HSE06-D3(BJ) against r²SCAN+rVV10": {"on_each_member's_sign": {"agree": 4, "disagree": 0}, "on_each_pair's_order": {"agree": 4, "disagree": 1, "too_close_to_tell": 1}, "mean_difference": -0.163, "mean_absolute_difference_as_percent_of_the_mean_size": 10.4, "mean_absolute_difference_in_changes_between_members_as_percent_of_their_mean_size": 59.4}, "rev-vdW-DF2 against r²SCAN+rVV10": {"on_each_member's_sign": {"agree": 4, "disagree": 0}, "on_each_pair's_order": {"agree": 4, "disagree": 1, "too_close_to_tell": 1}, "mean_difference": -0.188, "mean_absolute_difference_as_percent_of_the_mean_size": 12.0, "mean_absolute_difference_in_changes_between_members_as_percent_of_their_mean_size": 40.6}, "ωB97M-V against r²SCAN+rVV10": {"on_each_member's_sign": {"agree": 4, "disagree": 0}, "on_each_pair's_order": {"agree": 4, "disagree": 2}, "mean_difference": -0.0775, "mean_absolute_difference_as_percent_of_the_mean_size": 8.5, "mean_absolute_difference_in_changes_between_members_as_percent_of_their_mean_size": 76.4}, "RPBE against r²SCAN+rVV10": {"on_each_member's_sign": {"agree": 4, "disagree": 0}, "on_each_pair's_order": {"agree": 4, "disagree": 2}, "mean_difference": -0.613, "mean_absolute_difference_as_percent_of_the_mean_size": 39.3, "mean_absolute_difference_in_changes_between_members_as_percent_of_their_mean_size": 97.2}}}, {"quantity": "the saddle's energy from the gas, in eV", "methods_and_checks": ["A model of a step in thermal atomic layer etching. Materials and reagents are varied systematically, so this pair needn't be a known or workable etch. A star marks what is bound to the surface. Each gas is the one written molecule, though some would condense or form dimers, as those of Al and Ga do strongly. Plane-wave PAW DFT on slabs in the DFT code, with no zero-point terms. A learned potential proposed the structures, r²SCAN+rVV10 converged them, and any other method is a single point on those. This sort missed our check against the temperatures at which chlorosilanes begin to exchange Cl for F on fluoride powders, which tests only an order. Over 14 cases, the path's highest point over the free reagent in r²SCAN+rVV10 put 16 of 22 like pairs (73%) in the measured order, where the mark was 75% and chance gives 50%. No other reagent or sort of surface was tested. Si(CH₃)₄, which doesn't react, lay above SiCl₄ on 5 of the 5 fluorides that have both values, where the mark was 5 of 6. No single step's measured barrier was found. RPBE has no dispersion term, so can put a state that dispersion binds, as it does a large adsorbed molecule, far too high. The methods' agreement is therefore also counted without it. A search with twice the effort and another seed led DFT to a highest saddle or a product over 0.1 eV lower in 8 of 28 repeated cases (by up to 1.19 eV), and to another sort of outcome in 3. On bare oxides alone, it found a lower one in 4 of 7. "], "members": [{"member": "α-AlF₃(01-12) at its fivefold site", "note": "F* + HI → I* + HF. H goes to a terminal F that isn't bonded to that Al atom. The path rises with no saddle."}, {"member": "α-AlF₃(01-12) at its sixfold site", "note": "F* + HI → I* + HF. H goes to a bridging F of the same Al atom. The path starts after a move of one of the surface's F, whose barrier is unknown. In r²SCAN+rVV10 this path's own products lie 0.2 eV above the saddle. Its own record lists a doubt.", "r²SCAN+rVV10": 0.28, "HSE06-D3(BJ)": 0.34, "rev-vdW-DF2": 0.3, "RPBE": 0.74, "ωB97M-V": 0.27}, {"member": "α-AlF₃(01-12) with one added AlF₃ unit", "note": "F* + HI → I* + HF. H goes to a terminal F of the same Al atom. Its own record lists a doubt.", "r²SCAN+rVV10": 0.71, "HSE06-D3(BJ)": 0.71, "rev-vdW-DF2": 0.75, "RPBE": 1.01, "ωB97M-V": 0.86}, {"member": "α-AlF₃(11-20)", "note": "F* + HI → I* + HF. H goes to a terminal F of the same Al atom. In r²SCAN+rVV10 this path's own products lie 0.5 eV above the saddle.", "r²SCAN+rVV10": -0.17, "HSE06-D3(BJ)": -0.16, "rev-vdW-DF2": -0.05, "RPBE": 0.41, "ωB97M-V": 0.01}], "agreement": {"margin": 0.03, "all methods but RPBE": {"on_each_member's_sign": {"agree": 2, "disagree": 0, "too_close_to_tell": 1}, "on_each_pair's_order": {"agree": 3, "disagree": 0}}, "all methods": {"on_each_member's_sign": {"agree": 2, "disagree": 1}, "on_each_pair's_order": {"agree": 3, "disagree": 0}}, "HSE06-D3(BJ) against r²SCAN+rVV10": {"on_each_member's_sign": {"agree": 3, "disagree": 0}, "on_each_pair's_order": {"agree": 3, "disagree": 0}, "mean_difference": 0.0233, "mean_absolute_difference_as_percent_of_the_mean_size": 6.0, "mean_absolute_difference_in_changes_between_members_as_percent_of_their_mean_size": 6.8}, "rev-vdW-DF2 against r²SCAN+rVV10": {"on_each_member's_sign": {"agree": 3, "disagree": 0}, "on_each_pair's_order": {"agree": 3, "disagree": 0}, "mean_difference": 0.06, "mean_absolute_difference_as_percent_of_the_mean_size": 15.5, "mean_absolute_difference_in_changes_between_members_as_percent_of_their_mean_size": 11.4}, "ωB97M-V against r²SCAN+rVV10": {"on_each_member's_sign": {"agree": 2, "disagree": 0, "too_close_to_tell": 1}, "on_each_pair's_order": {"agree": 3, "disagree": 0}, "mean_difference": 0.107, "mean_absolute_difference_as_percent_of_the_mean_size": 29.3, "mean_absolute_difference_in_changes_between_members_as_percent_of_their_mean_size": 21.6}, "RPBE against r²SCAN+rVV10": {"on_each_member's_sign": {"agree": 2, "disagree": 1}, "on_each_pair's_order": {"agree": 3, "disagree": 0}, "mean_difference": 0.447, "mean_absolute_difference_as_percent_of_the_mean_size": 115.5, "mean_absolute_difference_in_changes_between_members_as_percent_of_their_mean_size": 31.8}}}, {"quantity": "the adsorption energy, in eV", "methods_and_checks": ["A model of a step in thermal atomic layer etching. Materials and reagents are varied systematically, so this pair needn't be a known or workable etch. A star marks what is bound to the surface. Each gas is the one written molecule, though some would condense or form dimers, as those of Al and Ga do strongly. Plane-wave PAW DFT on slabs in the DFT code, with no zero-point terms. A learned potential proposed the structures, r²SCAN+rVV10 converged them, and any other method is a single point on those. This sort missed our check against the temperatures at which chlorosilanes begin to exchange Cl for F on fluoride powders, which tests only an order. Over 14 cases, the path's highest point over the free reagent in r²SCAN+rVV10 put 16 of 22 like pairs (73%) in the measured order, where the mark was 75% and chance gives 50%. No other reagent or sort of surface was tested. Si(CH₃)₄, which doesn't react, lay above SiCl₄ on 5 of the 5 fluorides that have both values, where the mark was 5 of 6. No single step's measured barrier was found. RPBE has no dispersion term, so can put a state that dispersion binds, as it does a large adsorbed molecule, far too high. The methods' agreement is therefore also counted without it. A search with twice the effort and another seed led DFT to a highest saddle or a product over 0.1 eV lower in 8 of 28 repeated cases (by up to 1.19 eV), and to another sort of outcome in 3. On bare oxides alone, it found a lower one in 4 of 7. "], "members": [{"member": "α-AlF₃(01-12) at its fivefold site", "note": "F* + HI → I* + HF. Its own record lists a doubt.", "r²SCAN+rVV10": -0.84, "HSE06-D3(BJ)": -0.82, "rev-vdW-DF2": -0.7, "RPBE": -0.12, "ωB97M-V": -0.8}, {"member": "α-AlF₃(01-12) at its sixfold site", "note": "F* + HI → I* + HF. Its own record lists a doubt.", "r²SCAN+rVV10": -0.84, "HSE06-D3(BJ)": -0.82, "rev-vdW-DF2": -0.7, "RPBE": -0.12, "ωB97M-V": -0.8}, {"member": "α-AlF₃(01-12) with one added AlF₃ unit", "note": "F* + HI → I* + HF. Its own record lists a doubt.", "r²SCAN+rVV10": -0.84, "HSE06-D3(BJ)": -0.82, "rev-vdW-DF2": -0.7, "RPBE": -0.11, "ωB97M-V": -0.8}, {"member": "α-AlF₃(11-20)", "note": "F* + HI → I* + HF.", "r²SCAN+rVV10": -0.62, "HSE06-D3(BJ)": -0.62, "rev-vdW-DF2": -0.5, "RPBE": -0.04, "ωB97M-V": -0.58}], "agreement": {"margin": 0.03, "all methods but RPBE": {"on_each_member's_sign": {"agree": 4, "disagree": 0}, "on_each_pair's_order": {"agree": 3, "disagree": 0, "too_close_to_tell": 3}}, "all methods": {"on_each_member's_sign": {"agree": 4, "disagree": 0}, "on_each_pair's_order": {"agree": 3, "disagree": 0, "too_close_to_tell": 3}}, "HSE06-D3(BJ) against r²SCAN+rVV10": {"on_each_member's_sign": {"agree": 4, "disagree": 0}, "on_each_pair's_order": {"agree": 3, "disagree": 0, "too_close_to_tell": 3}, "mean_difference": 0.015, "mean_absolute_difference_as_percent_of_the_mean_size": 1.9, "mean_absolute_difference_in_changes_between_members_as_percent_of_their_mean_size": 9.1}, "rev-vdW-DF2 against r²SCAN+rVV10": {"on_each_member's_sign": {"agree": 4, "disagree": 0}, "on_each_pair's_order": {"agree": 3, "disagree": 0, "too_close_to_tell": 3}, "mean_difference": 0.135, "mean_absolute_difference_as_percent_of_the_mean_size": 17.2, "mean_absolute_difference_in_changes_between_members_as_percent_of_their_mean_size": 9.1}, "ωB97M-V against r²SCAN+rVV10": {"on_each_member's_sign": {"agree": 4, "disagree": 0}, "on_each_pair's_order": {"agree": 3, "disagree": 0, "too_close_to_tell": 3}, "mean_difference": 0.04, "mean_absolute_difference_as_percent_of_the_mean_size": 5.1, "mean_absolute_difference_in_changes_between_members_as_percent_of_their_mean_size": 0.0}, "RPBE against r²SCAN+rVV10": {"on_each_member's_sign": {"agree": 4, "disagree": 0}, "on_each_pair's_order": {"agree": 3, "disagree": 0, "too_close_to_tell": 3}, "mean_difference": 0.688, "mean_absolute_difference_as_percent_of_the_mean_size": 87.6, "mean_absolute_difference_in_changes_between_members_as_percent_of_their_mean_size": 68.2}}}, {"quantity": "the reaction energy, in eV", "methods_and_checks": ["A model of a step in thermal atomic layer etching. Materials and reagents are varied systematically, so this pair needn't be a known or workable etch. A star marks what is bound to the surface. Each gas is the one written molecule, though some would condense or form dimers, as those of Al and Ga do strongly. Plane-wave PAW DFT on slabs in the DFT code, with no zero-point terms. A learned potential proposed the structures, r²SCAN+rVV10 converged them, and any other method is a single point on those. This sort missed our check against the temperatures at which chlorosilanes begin to exchange Cl for F on fluoride powders, which tests only an order. Over 14 cases, the path's highest point over the free reagent in r²SCAN+rVV10 put 16 of 22 like pairs (73%) in the measured order, where the mark was 75% and chance gives 50%. No other reagent or sort of surface was tested. Si(CH₃)₄, which doesn't react, lay above SiCl₄ on 5 of the 5 fluorides that have both values, where the mark was 5 of 6. No single step's measured barrier was found. RPBE has no dispersion term, so can put a state that dispersion binds, as it does a large adsorbed molecule, far too high. The methods' agreement is therefore also counted without it. A search with twice the effort and another seed led DFT to a highest saddle or a product over 0.1 eV lower in 8 of 28 repeated cases (by up to 1.19 eV), and to another sort of outcome in 3. On bare oxides alone, it found a lower one in 4 of 7. "], "members": [{"member": "α-AlF₃(01-12) at its fivefold site", "note": "F* + HI → I* + HF. Its own record lists a doubt. With 1 I, that I has taken the place of a neighbouring Al's terminal F, and only leans over to the reacting Al. ", "r²SCAN+rVV10": 0.54, "HSE06-D3(BJ)": 0.36, "rev-vdW-DF2": 0.54, "RPBE": 0.76, "ωB97M-V": 0.49}, {"member": "α-AlF₃(01-12) at its sixfold site", "note": "F* + HI → I* + HF. Its own record lists a doubt.", "r²SCAN+rVV10": 0.51, "HSE06-D3(BJ)": 0.31, "rev-vdW-DF2": 0.51, "RPBE": 0.65, "ωB97M-V": 0.45}, {"member": "α-AlF₃(01-12) with one added AlF₃ unit", "note": "F* + HI → I* + HF. Its own record lists a doubt.", "r²SCAN+rVV10": 0.5, "HSE06-D3(BJ)": 0.33, "rev-vdW-DF2": 0.5, "RPBE": 0.47, "ωB97M-V": 0.46}, {"member": "α-AlF₃(11-20)", "note": "F* + HI → I* + HF.", "r²SCAN+rVV10": 0.36, "HSE06-D3(BJ)": 0.18, "rev-vdW-DF2": 0.38, "RPBE": 0.57, "ωB97M-V": 0.3}], "agreement": {"margin": 0.03, "all methods but RPBE": {"on_each_member's_sign": {"agree": 4, "disagree": 0}, "on_each_pair's_order": {"agree": 3, "disagree": 0, "too_close_to_tell": 3}}, "all methods": {"on_each_member's_sign": {"agree": 4, "disagree": 0}, "on_each_pair's_order": {"agree": 2, "disagree": 1, "too_close_to_tell": 3}}, "HSE06-D3(BJ) against r²SCAN+rVV10": {"on_each_member's_sign": {"agree": 4, "disagree": 0}, "on_each_pair's_order": {"agree": 3, "disagree": 0, "too_close_to_tell": 3}, "mean_difference": -0.182, "mean_absolute_difference_as_percent_of_the_mean_size": 38.2, "mean_absolute_difference_in_changes_between_members_as_percent_of_their_mean_size": 16.4}, "rev-vdW-DF2 against r²SCAN+rVV10": {"on_each_member's_sign": {"agree": 4, "disagree": 0}, "on_each_pair's_order": {"agree": 4, "disagree": 0, "too_close_to_tell": 2}, "mean_difference": 0.005, "mean_absolute_difference_as_percent_of_the_mean_size": 1.0, "mean_absolute_difference_in_changes_between_members_as_percent_of_their_mean_size": 10.9}, "ωB97M-V against r²SCAN+rVV10": {"on_each_member's_sign": {"agree": 4, "disagree": 0}, "on_each_pair's_order": {"agree": 3, "disagree": 0, "too_close_to_tell": 3}, "mean_difference": -0.0525, "mean_absolute_difference_as_percent_of_the_mean_size": 11.0, "mean_absolute_difference_in_changes_between_members_as_percent_of_their_mean_size": 12.7}, "RPBE against r²SCAN+rVV10": {"on_each_member's_sign": {"agree": 4, "disagree": 0}, "on_each_pair's_order": {"agree": 3, "disagree": 1, "too_close_to_tell": 2}, "mean_difference": 0.135, "mean_absolute_difference_as_percent_of_the_mean_size": 31.4, "mean_absolute_difference_in_changes_between_members_as_percent_of_their_mean_size": 149.1}}}]}